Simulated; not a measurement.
{"formula": "Na2Li2MoO4", "space_group": "P-1", "property": "effective masses", "method": {"name": "r²SCAN+U without spin–orbit coupling or phonons, as the bare bands' conductivity masses, averaged over each edge's carriers at 300 K", "program": "The DFT code and BoltzTraP2 26.3.1"}, "notes": ["A carrier's mass is the harmonic mean over directions.", "The distance to the next band is the least at one k-point, among the states within 0.1 eV of the edge.", "The moments are held in their order, which a real crystal may have lost at 300 K. Another order, even of nearly the same energy, can halve or double a heavy mass.", "Values are capped at 50 mₑ. A heavier mass is only rough, and the interpolation's noise can make it far too light.", "These masses can depend strongly on the U, and with the same U two codes differed by a quarter in one of our tests. Real carriers in such a crystal may hop as small polarons, which are left out.", "The remaining notes are on the crystal's structure and ground state.", "The crystal's structure is within 0.1 Å of space group C2/m.", "The gap in r²SCAN+U may be too narrow, but a U on Mo or W can also open a gap in a crystal that is really a metal.", "r²SCAN+U can choose the wrong magnetic order, or give one to a crystal that really has none.", "With a U, an order of the d orbitals can distort a crystal far more than it really does."], "caution": "Some of these results are doubtful; see the notes after them.", "structure": {"cell": {"a": 3.155, "b": 5.622, "c": 6.254, "alpha": 92.16, "beta": 104.07, "gamma": 105.69}, "sites": [["Na", "2i", 0.3949, 0.5624, 0.2131], ["Li", "2i", 0.2747, 0.9283, 0.6194], ["Mo", "1a", 0, 0, 0], ["O", "2i", 0.0903, 0.8747, 0.3007], ["O", "2i", 0.3073, 0.76, 0.8852]], "relaxed_in": "r²SCAN+U (U = 2.7 eV on Mo)", "starting_structure": "a calculated one from the Alexandria database"}, "values": {"electron_mass_mₑ": 6.7, "electron_masses_by_direction_mₑ": {"at 13° from [1−11]": 3.4, "at 20° from [111]": 7.4, "at 19° from a": "over 50"}, "electron_density_of_states_mass_mₑ": 8.6, "effective_density_of_conduction_states_at_300_K_per_cm3": 6.3e+20, "distance_to_the_next_conduction_band_of_its_spin_eV": 0.7, "hole_mass_mₑ": 7.3, "hole_masses_by_direction_mₑ": {"at 17° from the normal to the ab plane": 2.6, "at 19° from a": 42, "at 10° from the normal to the ac plane": "over 50"}, "hole_density_of_states_mass_mₑ": 13, "effective_density_of_valence_states_at_300_K_per_cm3": 1.2e+21, "distance_to_the_next_valence_band_of_its_spin_eV": 0.36}, "ground_state": {"method": "r²SCAN+U", "program": "dft", "energy_above_hull_meV_per_atom": 16, "magnetic_order": "antiferromagnetic"}, "notes_on_the_results": {"notes": ["Electrons: 3.40 mₑ at 13° from [1−11], 7.38 at 20° from [111] and 59 at 19° from a, with a harmonic mean of 6.71. Their density-of-states mass, with all bands and valleys, is 8.58 mₑ. At the edge's own wavevector, the next band of its spin lies 0.94 eV higher. Among the states within 0.1 eV of the edge, that vertical distance falls to about 0.70 eV.", "Holes: 2.61 mₑ at 17° from the normal to the ab plane, 41.5 at 19° from a and 200 at 10° from the normal to the ac plane, with a harmonic mean of 7.27. Their density-of-states mass, with all bands and valleys, is 13.4 mₑ. At the edge's own wavevector, the next band of its spin lies 0.97 eV lower. Among the states within 0.1 eV of the edge, that vertical distance falls to about 0.36 eV.", "The magnetic cell is twice as large as the crystal's primitive cell. That folds the bands, so the next band can be the same one, brought from another wavevector.", "The remaining notes are on the crystal's structure and ground state.", "The crystal's relaxation began in space group C2/m with 9 atoms in the primitive cell, and didn't keep that symmetry.", "Against the structure on which the magnetic orders were first compared, the lowest one's relaxation strains the crystal by up to 1.2%.", "A U works against bonds between atoms of Mo or W, and favours moments in their place. In this crystal, atoms of Mo or W have moments, and their polyhedra share edges or faces. Not all such neighbours really bond. But if these do, their moments, their couplings and the gap may be false, and a form with shorter bonds may be more stable. An oxide may also seem much more stable than it is: of 36 with such moments, the U lowered the energy above the hull in 28, and by over 100 meV per atom in 11."], "on_the_method": {"known_error": "We have no test on magnets or on bands as narrow as its electrons' and holes', whose masses depend strongly on the functional and the U, and whose real carriers often hop as small polarons."}}, "run_times": {"this_property": ["r²SCAN+U single point with band energies, 5 runs (18 atoms, 216 k-points, spin-polarised): from 14 s (bands at 2 k-points) to 43 s (bands at 307 k-points) on 16 vCPUs (Intel Xeon), summing to 2.5 min.", "BoltzTraP2, band interpolation and Boltzmann transport (18 atoms, 6 bands, 413 irreducible k-points): 4 s on 4 vCPUs (Intel Xeon).", "Together these used 41 vCPU-minutes."]}}